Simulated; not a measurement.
{"formula": "SrBe3O4", "space_group": "P-62c", "property": "point defect", "of": {"defect": "Be vacancy", "site": ["Be", "4f", "1/3", "2/3", 0.5711]}, "method": {"name": "r²SCAN supercell at one k-point, searched from several starting structures in PBEsol, corrected for its size, and set against HSE06's band edges", "program": "VASP 6.6.1, with our DFT code for the band edges and the permittivity, and pydefect 0.10.1 for the correction"}, "notes": ["Only the nearest neighbours are listed, so longer bonds may be left out.", "The remaining notes are on the crystal's structure and ground state.", "The gap in r²SCAN is typically 20 to 30% too narrow, by our tests."], "caution": "Some of these results are doubtful; see the notes after them.", "structure": {"cell": {"a": 4.587, "c": 8.917}, "sites": [["Sr", "2c", "1/3", "2/3", 0.25], ["Be", "2a", 0, 0, 0], ["Be", "4f", "1/3", "2/3", 0.5711], ["O", "2d", "2/3", "1/3", 0.25], ["O", "6g", 0.3344, 0, 0]], "relaxed_in": "r²SCAN", "starting_structure": "a measured one from the Crystallography Open Database"}, "values": {"stable_charges": null, "transition_levels": null, "formation_energy_with_fermi_level_at_valence_band_top_eV": null, "formation_energy_with_fermi_level_in_mid_gap_eV": null}, "ground_state": {"method": "r²SCAN", "program": "our DFT code", "energy_above_hull_meV_per_atom": 0, "magnetic_order": "none"}, "notes_on_the_results": {"notes": ["Charges from +4 to −2 were calculated, in a supercell of 112 atoms whose images lie 10.0 Å apart. There, at one mean-value k-point, away from Γ, VASP relaxed 49 defect structures with PBEsol, and then, with r²SCAN, the best at each charge that the defect held. A relaxation stops, often at its first step in the second functional, once it is predicted to gain under 4 meV more in the first or 8 meV in the second, and that gain is counted. One that runs out of steps may have up to 50 meV left. The size correction (after Kumagai and Oba) uses a static permittivity of 8.0 to 8.8 by axis. Of two sites it is on the one that is lowest at a charge of −2, by 0.20 eV in PBEsol. Its other charges were started only there, and on another site its levels may differ.", "The band edges are HSE06's, by our DFT code, 5.7 eV apart. Aligned by the mean electrostatic potential, HSE06's valence-band top lies 0.81 eV below r²SCAN's, and its conduction-band bottom 0.27 eV above r²SCAN's, whose gap is 4.65 eV with the supercell's settings. Unless it is said below, a deep level stays put while those edges move, so its depth changes by that edge's shift.", "The defect's levels aren't settled, since at a charge of +4 and 0 a run didn't finish or didn't settle.", "The study goes on without counting those runs of the defect, so none of the numbers below is settled. That leaves no calculated state at a charge of +4, though one there may be stable. It may lie far lower, so any formation energy below may be far too high, and any charge beyond those that were calculated is a guess. As the Fermi level rises through the gap, the defect's charge goes from +3 to +2, then +1, then 0, then −1, then −2. (+3/+2) lies 0.10 eV above the valence-band top and 5.63 eV below the conduction-band bottom. (+2/+1) lies 0.52 eV above the valence-band top and 5.20 eV below the conduction-band bottom. (+1/0) lies 1.03 eV above the valence-band top and 4.69 eV below the conduction-band bottom. (0/−1) isn't settled: it comes out 1.11 eV above the valence-band top and 4.61 eV below the conduction-band bottom, but would move towards the trapped hole's level by as much as that one is too deep. The crossing (0/−2) doesn't depend on that, and lies 1.78 eV above the valence-band top. (−1/−2) lies 2.44 eV above the valence-band top and 3.28 eV below the conduction-band bottom: its hole traps itself on a single O (one with 2 Be and 2 Sr neighbours). That comes from the closed shell's own orbital, counted from the band edge, which avoids the self-interaction that spreads such a carrier. This level moves with that edge, so HSE06's shift is no part of its depth.", "At a charge of −2, its 4 nearest O (at first 1.59 to 1.65 Å away) move about 0.3 Å outwards. At a charge of 0, one O atom nearby moves 2.1 Å, and then has 1 O at 1.51 Å and 1 Be at 1.63 Å. At a charge of +1, with one unpaired electron and 67% of the atoms' spin on two O, one O atom nearby moves 2.1 Å, and then has 1 O at 1.50 Å and 1 Be at 1.62 Å. At a charge of +2, one O atom nearby moves 1.3 Å, and then has 2 O at 1.45 to 1.49 Å. At a charge of +3, with one unpaired electron and 85% of the atoms' spin on two O, one O atom nearby moves 1.3 Å, into the empty site, and then has 2 O at 1.45 to 1.48 Å. At a charge of −1 the defect has the trapped hole. 75% of its orbital is on one O. The O's 2 bonds to Be, of 1.47 to 1.56 Å, lengthen by between 0.05 and 0.13 Å, and its 2 bonds to Sr, of 2.42 to 2.69 Å, change by between −0.09 and +0.36 Å. The O moves 0.26 Å relative to those neighbours.", "Formation energy, not settled: 2.05 eV with the Fermi level in mid-gap (2.56 eV at the valence-band top and −3.68 eV at the conduction-band bottom), under the conditions of growth that favour the defect most, with a chemical potential, counted from the element at 0 K, of −4.89 eV for Be, in equilibrium with O₂ gas at 1000 K and 1 bar and solid Sr₃Be₂O₅ from OQMD. Under the conditions that favour it least, it costs 4.84 eV more. Where the energy is below zero, the defect would form until it had moved the Fermi level.", "At a charge of −1 the defect can capture an electron from the conduction-band bottom, which frees 3.28 eV. Its luminescence isn't settled, since its levels aren't, so these numbers are only for information. The atoms then move, by 3.3 amu^½ Å in mass-weighted distance, and give 1.39 eV to phonons, so the emission peaks at 1.89 eV. Of that relaxation, 0.41 eV is the correction for the cell's size, mostly for the ions' polarisation beyond it. The motion and its forces are only those within the cell. By the forces that set off that motion, the phonons' mean energy is 88 meV, and so the Huang–Rhys factor is 16. That makes the band 0.82 eV wide at half its height in the cold, and 0.85 eV at 300 K. The two states' parabolas cross 0.64 eV up, which is the classical barrier to capture without light. Any error in HSE06's gap passes into these energies.", "At a charge of +4 and 0 at least one starting structure didn't settle, or rearranged the whole cell, and is left out. At a charge of 0 or above, the vacancy's holes can bond the anions around it in many ways. So further starting structures brought those anions together, or moved one towards the empty site. The most promising new structures, if any, were also relaxed in r²SCAN, and count where it finds them clearly lower. A still lower one isn't ruled out. That near the valence-band top, and at so high a charge, (+3/+2) may not lie in the gap at all, given the error of the correction for the cell's size."], "on_the_method": {"known_error": "This sort of defect wasn't checked systematically, but donors' levels deeper than 0.1 eV were 0.4 eV from measured ones on average, and anion vacancies' 0.6 eV; formation energies were 0.5 eV off for Schottky and Frenkel pairs, nearly all in halides, and a like calculation of neutral oxygen vacancies was 0.8 eV off."}}, "run_times": {"this_property": ["Our DFT code, r²SCAN single point (16 atoms, 75 k-points): 10 s on 4 vCPUs (AMD EPYC).", "Our DFT code, HSE06 single point with band energies (16 atoms, 48 k-points, bands at 1 k-point): 12 s on 16 vCPUs (AMD EPYC).", "Our DFT code, r²SCAN single point with band energies (16 atoms, 196 k-points, bands at 4 k-points): 14 s on 4 vCPUs (Intel Xeon).", "Our DFT code, r²SCAN DFPT Γ-point phonons, permittivity and Born charges with their ground state (16 atoms, 75 k-points, further k-points of its own for the field's response): 21 s on 16 vCPUs (AMD EPYC).", "pydefect, finite-size charge corrections, 60 runs: 2 to 13 s each on 4 vCPUs, summing to 3.1 min.", "Its runs, timed or not, include those on the perfect crystal, and any on an element, but not those behind its hull of competing phases."]}}